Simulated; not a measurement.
{"formula": "Na2AsTe2", "space_group": "P2_12_12_1", "property": "orbital make-up of the electronic states", "method": {"name": "r²SCAN+rVV10, with Löwdin's projections of the states", "program": "our DFT code", "known_error": "In our tests on 61 crystals, our DFT code and VASP agreed within 0.05 eV on a centre and 1 point on a share nine times in ten, but another choice of orbitals often changes a share by 10 to 60% of itself, and typically moves a centre by 0.1 eV, or by 0.3 for an early metal's d and 0.7 for a metal's p."}, "notes": ["Our DFT code projects the states on free atoms' orbitals, made orthogonal by Löwdin's method, and our own script averages over energy, so counts and shares are approximate.", "A shell's centre is the mean energy of the middle 80% of its filled states, over all its element's atoms, and its marks are the means around their 10% and 90% points. Its count includes its share of the bonds, so a formally empty shell has one too.", "Energies are from the valence-band top, and states are counted down to −17 eV. A shell may have gaps between its marks, so its centre is a mean and needn't be a level. Weight in a distant band can pull a mark far out, and the centre too.", "The shares of the highest filled and the lowest empty state are means over any states that are degenerate with them. Those within 0.3 eV can differ, since a flatter band nearby can outweigh that state.", "The rest of the states lies in shells that aren't named, such as most elements' outer s, or in no orbital, as between the atoms. Most metals' empty p shells aren't projected on, so their neighbours' counts and shares take in part of that weight.", "These states are calculated without spin–orbit coupling, which would split Te 5p.", "The remaining notes are on the crystal's structure and ground state.", "The gap in r²SCAN+rVV10 is typically 20 to 30% too narrow, by our tests."], "values": {"filled_shells": {"As 4s": {"electrons_per_atom": 1.8, "centre_eV": -10.66, "lower_mark_eV": -13.1, "upper_mark_eV": -4.7}, "As 4p": {"electrons_per_atom": 3.2, "centre_eV": -3.35, "lower_mark_eV": -8.5, "upper_mark_eV": -0.8}, "Te 5s": {"electrons_per_atom": 1.8, "centre_eV": -10.13, "lower_mark_eV": -12.0, "upper_mark_eV": -7.3}, "Te 5p": {"electrons_per_atom": 4.7, "centre_eV": -1.58, "lower_mark_eV": -3.9, "upper_mark_eV": -0.4}}, "shares_within_0.3_eV_of_the_valence_band_top_percent": {"Te 5p": 77, "As 4p": 18, "As 4s": 2, "Te 5s": 1, "the rest": 3}, "shares_within_0.3_eV_of_the_conduction_band_bottom_percent": {"Te 5p": 38, "As 4p": 35, "As 4s": 9, "Te 5s": 4, "the rest": 13}, "shares_of_the_highest_filled_state_percent": {"Te 5p": 79, "As 4p": 16, "As 4s": 2, "the rest": 3}, "shares_of_the_lowest_empty_state_percent": {"Te 5p": 39, "As 4p": 33, "As 4s": 9, "Te 5s": 5, "the rest": 14}}, "structure": {"cell": {"a": 8.68, "b": 9.745, "c": 13.865}, "sites": [["Na", "4a", 0.0732, 0.1287, 0.3765], ["Na", "4a", 0.088, 0.638, 0.8708], ["Na", "4a", 0.1731, 0.561, 0.5619], ["Na", "4a", 0.2245, 0.7564, 0.3087], ["As", "4a", 0.1022, 0.9771, 0.0614], ["As", "4a", 0.2217, 0.8503, 0.6358], ["Te", "4a", 0.0123, 0.8445, 0.5005], ["Te", "4a", 0.0831, 0.4512, 0.2918], ["Te", "4a", 0.1028, 0.9592, 0.7888], ["Te", "4a", 0.2362, 0.2456, 0.5675]], "relaxed_in": "r²SCAN+rVV10", "starting_structure": "a measured one from the Crystallography Open Database"}, "ground_state": {"method": "r²SCAN+rVV10", "program": "our DFT code", "energy_above_hull_meV_per_atom": 0, "magnetic_order": "none"}, "run_times": {"this_property": ["Our DFT code, r²SCAN+rVV10 single point with density of states (40 atoms, 3×3×3 k-mesh, 168-point k-mesh for the density of states): 5.4 min on 16 vCPUs (AMD EPYC)."]}}